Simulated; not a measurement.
{"formula": "Ti2NbSe6", "space_group": "C2/m", "property": "relaxed structure and formation energy", "method": {"name": "r²SCAN+rVV10", "program": "dft", "known_error": "On layered crystals in our tests, it missed measured formation enthalpies by 0.08 eV per atom and volumes by 1.9% on average. Its competing phases and elements may have used any of our builds. Put on one zero, their energies agreed within 0.13 meV per atom in nine of ten, but about one magnetic run in fifty ended in another state."}, "notes": ["A learned potential took the relaxation's first steps, and DFT finished it. No distortion of lower symmetry was looked for, except any that an order of spins or orbitals brings, so the crystal may be unstable against one.", "The hull is built from a list of measured and predicted phases of these elements, in the same method. Most of those were relaxed by a learned potential and then loosely by DFT, which in a few left the potential's cell as it was.", "In our tests the cohesive energies of 22 transition metals missed by 0.4 eV per atom on average, and a compound carries its elements' errors in proportion.", "The states at the Fermi level are averaged over about 0.1 eV.", "A label such as Se1 counts that element's sites, in the structure's order.", "The formation energy is relative to ω-Ti (lower in r²SCAN+rVV10 than its usual form), bcc Nb and trigonal Se.", "Our list of phases has no other structure of this formula, so none was compared."], "structure": {"cell": {"a": 16.137, "b": 3.519, "c": 7.571, "beta": 108.48}, "sites": [["Ti", "4i", 0.3326, 0, 0.666], ["Nb", "2a", 0, 0, 0], ["Se", "4i", 0.1684, 0, 0.0891], ["Se", "4i", 0.1669, 0, 0.5767], ["Se", "4i", 0.4998, 0, 0.7474]], "relaxed_in": "r²SCAN+rVV10", "before_relaxation": {"source": "a calculated one from the Alexandria database", "space_group": "C2/m", "cell": {"a": 17.014, "b": 3.518, "c": 7.968, "beta": 112.75}, "sites": [["Ti", "4i", 0.3326, 0, 0.6665], ["Nb", "2a", 0, 0, 0], ["Se", "4i", 0.1651, 0, 0.0964], ["Se", "4i", 0.1707, 0, 0.5702], ["Se", "4i", 0.4958, 0, 0.7539]]}}, "values": {"formation_energy_eV_per_atom": -1.177, "energy_above_hull_meV_per_atom": 29, "cohesive_energy_eV_per_atom": 4.82, "band_gap_eV": 0.0, "states_at_fermi_level_per_eV_per_atom": 0.39, "unenhanced_sommerfeld_coefficient_mJ_per_K2_per_mol_of_atoms": 0.91, "density_g_per_cm3": 5.4, "volume_Å3_per_atom": 22.65, "magnetic_order": "none", "dimensions_of_bonding": 2, "is_polar": false, "nearest_neighbours_Å": {"Ti–Se": 2.54, "Nb–Se": 2.58}, "neighbours": {"Ti": "6 Se at 2.54 to 2.57 Å [TiSe₆ octahedron, angles 86 to 94°]", "Nb": "6 Se (2 at 2.58 and 4 at 2.60 Å), 2 Nb at 3.52 Å and 4 Ti at 3.53 Å [NbSe₆ octahedron, angles 85 to 95°]", "Se1": "2 Ti at 2.56 Å and 1 Nb at 2.58 Å", "Se2": "3 Ti (1 at 2.54 and 2 at 2.55 Å)", "Se3": "1 Ti at 2.57 Å and 2 Nb at 2.60 Å"}, "shortest_distances_of_other_pairs_Å": {"Ti–Ti": 3.5}, "lowest_mixture_of_other_formulas": [{"formula": "TiSe2", "space_group": "P-3m1", "share_of_atoms": 0.667, "formation_energy_eV_per_atom": -1.304, "structure_is_from": "the Materials Project"}, {"formula": "NbSe2", "space_group": "P6_3/mmc", "share_of_atoms": 0.333, "formation_energy_eV_per_atom": -1.009, "structure_is_from": "the Materials Project"}], "energy_above_that_mixture_meV_per_atom": 29}, "notes_on_the_results": {"notes": ["Through its 6 Se, Ti shares edges with 4 Ti and 2 Nb. Through its 6 Se, Nb shares edges with 4 Ti and 2 Nb.", "The strongest bonds, judged by their lengths, form layers, and the shortest contact between those is Se–Se at 3.75 Å.", "No lower state came from starting with parallel or opposed spins."]}, "run_times": {"relaxation_and_ground_state": ["The learned potential PET-MAD, first guess at the structure, which DFT may not use (9 atoms): 12 s on 4 vCPUs (AMD EPYC).", "r²SCAN+rVV10 single point, 3 runs (9 atoms): from 12 s (160 k-points, light settings) to 20 s (60 k-points, spin-polarised) on 4 vCPUs (AMD EPYC), summing to 45 s.", "r²SCAN+rVV10 single point, 7 runs (spin-polarised, light settings): from 10 s (9 atoms, 160 k-points) to 31 s (18 atoms, 96 k-points) on 16 vCPUs (AMD EPYC), summing to 2.3 min.", "r²SCAN+rVV10 relaxation, 2 runs (9 atoms): 18 s (192 k-points, 8 steps) and 27 s (450 k-points, 5 steps) on 16 vCPUs (AMD EPYC).", "r²SCAN+rVV10 single point with band energies (9 atoms, 240 k-points, bands at 344 k-points): 18 s on 16 vCPUs (AMD EPYC).", "Together these used 57 vCPU-minutes."]}}